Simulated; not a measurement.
{"formula": "ScZn12", "space_group": "I4/mmm", "property": "orbital make-up of the electronic states", "method": {"name": "r²SCAN, with Löwdin's projections of the states", "program": "our DFT code", "known_error": "In our tests on 61 crystals, our DFT code and VASP agreed within 0.05 eV on a centre and 1 point on a share nine times in ten, but another choice of orbitals often changes a share by 10 to 60% of itself, and typically moves a centre by 0.1 eV, or by 0.3 for an early metal's d and 0.7 for a metal's p."}, "notes": ["Our DFT code projects the states on free atoms' orbitals, made orthogonal by Löwdin's method, and our own script averages over energy, so counts and shares are approximate.", "A shell's centre is the mean energy of the middle 80% of its filled states, over all its element's atoms, and its marks are the means around their 10% and 90% points. Its count includes its share of the bonds, so a formally empty shell has one too.", "In our tests against measurement (in arXiv:1505.05245 and arXiv:2007.11150), r²SCAN put the d states of Zn and Cd 1.6 to 3.2 eV too high.", "Energies are from the Fermi level, and states are counted down to −17 eV. A shell may have gaps between its marks, so its centre is a mean and needn't be a level. Weight in a distant band can pull a mark far out, and the centre too.", "Densities of states are of both spins, and are converged to about 5%, except beside narrow peaks and in dips. Those at the Fermi level are averaged over about 0.1 eV, so beside a steep edge they take in its tail.", "The d shell of Sc is wide enough to take in part of the neighbours' states, so its weight in the filled states and at the Fermi level can be too high."], "caution": "Some of these results are doubtful; see the notes after them.", "values": {"filled_shells": {"Sc 3d": {"electrons_per_atom": 2.4, "centre_eV": -1.6, "lower_mark_eV": -5.7, "upper_mark_eV": -0.3}, "Zn 3d": {"electrons_per_atom": 10.0, "centre_eV": -7.92, "lower_mark_eV": -8.7, "upper_mark_eV": -7.3}}, "states_at_the_fermi_level_per_eV_per_atom": 0.19, "mean_states_per_eV_per_atom_in_ranges_from_the_fermi_level": {"−1.5 to 0 eV": 0.3, "−0.3 to 0 eV": 0.2, "0 to 0.3 eV": 0.2, "0 to 1.5 eV": 0.23}, "shares_at_the_fermi_level_percent": {"Sc 3d": 26, "Zn 3d": 2, "the rest": 71}, "states_at_the_fermi_level_per_eV_per_atom_of_its_element": {"Sc 3d": 0.64, "Zn 3d": 0.005}}, "structure": {"cell": {"a": 8.656, "c": 5.095}, "sites": [["Sc", "2a", 0, 0, 0], ["Zn", "8f", 0.25, 0.25, 0.25], ["Zn", "8i", 0.3519, 0, 0], ["Zn", "8j", 0.2858, 0.5, 0]], "relaxed_in": "r²SCAN", "starting_structure": "a measured one from the Crystallography Open Database"}, "ground_state": {"method": "r²SCAN", "program": "our DFT code", "energy_above_hull_meV_per_atom": 0, "magnetic_order": "none"}, "notes_on_the_results": {"notes": ["Within 1.5 eV of the Fermi level the density of states, per eV and atom and averaged over about 0.1 eV, is highest (0.41) at −0.65 eV. Within 1.5 eV of the Fermi level it is lowest (0.16) at +1.20 eV.", "The rest of the states lies in shells that aren't named, such as most elements' outer s, or in no orbital, as between the atoms. At the Fermi level it is so large that the named shells are a poor description. Most metals' empty p shells aren't projected on, so their neighbours' counts and shares take in part of that weight."]}, "run_times": {"this_property": ["Our DFT code, r²SCAN single point with density of states (13 atoms, 8×8×8 k-mesh, 15×15×15 k-mesh for the density of states): 36 s on 16 vCPUs (AMD EPYC)."]}}